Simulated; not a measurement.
{"formula": "Mo13Cr3", "space_group": "Amm2", "property": "magnetic ground state among collinear orders", "method": {"name": "r²SCAN", "program": "dft", "known_error": "On metals of V to Ni other than oxides and halides in our tests, it told rightly whether a magnet has a net moment or is an antiferromagnet in 82 of 96, made strong magnets' net moments 14% too large on average, and gave moments to 13 of 22 that have no magnetic order. Its competing phases and elements may have used any of our builds. Put on one zero, their energies agreed within 0.13 meV per atom in nine of ten, but about one magnetic run in fifty ended in another state."}, "notes": ["The moments are spins alone, and a site's is that within a sphere whose radius is about 0.4 of its atom's shortest bond.", "A label such as Mo1 counts that element's sites, in the structure's order.", "The polarisation is averaged over about 0.1 eV.", "Moments that are too large can reverse the polarisation's sign, as they do in iron.", "r²SCAN puts the magnetic metals Cr, Fe and Co too low in energy beside many of their compounds, so one that has been made can seem unstable, most of all where that element is among its competing phases.", "In our tests r²SCAN made most magnetic metals' net moments too large, a few by over half. A weak moment can be several times too large, and even a large one may not be real."], "caution": "Some of these results are doubtful; see the notes after them.", "structure": {"cell": {"a": 6.235, "b": 8.806, "c": 8.809}, "sites": [["Mo", "2a", 0, 0, -0.0013], ["Mo", "2a", 0, 0, 0.4971], ["Mo", "2b", 0.5, 0, 0], ["Mo", "4c", 0.2503, 0, 0.7483], ["Mo", "4d", 0, 0.2477, 0.2478], ["Mo", "4e", 0.5, 0.2486, 0.2485], ["Mo", "8f", 0.2501, 0.2496, 0.4984], ["Cr", "2b", 0.5, 0, 0.495], ["Cr", "4c", 0.2507, 0, 0.2485]], "relaxed_in": "r²SCAN", "starting_structure": "a calculated one from the Alexandria database"}, "values": {"magnetic_order": "ferrimagnetic", "kind_of_order_is_decided_in_this_method": true, "net_moment_μB_per_formula_unit": 0.22, "magnetisation_T": 0.011, "site_moments_μB": {"Mo1": -0.46, "Mo2": -0.43, "Mo3": -0.44, "Mo4": 0.38, "Mo5": -0.44, "Mo6": -0.42, "Mo7": 0.35, "Cr1": -2.12, "Cr2": 1.72}, "spin_polarisation_at_fermi_level_percent": 5, "list_of_orders": [{"order": "the ground state's order (spins opposed in all of the Cr1–Cr2 pairs at 2.67 Å, none of the Cr2–Cr2 pairs at 3.13 Å and all of the Cr1–Cr2 pairs at 5.14 Å)", "energy_meV_per_magnetic_atom": -77}, {"order": "spins opposed in all of the Cr1–Cr2 pairs at 2.67 Å, none of the Cr2–Cr2 pairs at 3.13 Å and none of the Cr1–Cr2 pairs at 5.14 Å (0.9 to 1.2 μB on Cr)", "energy_meV_per_magnetic_atom": -11.2}, {"order": "spins opposed in all of the Cr1–Cr2 pairs at 2.67 Å, none of the Cr2–Cr2 pairs at 3.13 Å and none of the Cr1–Cr2 pairs at 5.14 Å (0.8 to 1.4 μB on Cr)", "energy_meV_per_magnetic_atom": -11.1}, {"order": "no moments", "energy_meV_per_magnetic_atom": 0}]}, "ground_state": {"method": "r²SCAN", "program": "dft", "energy_above_hull_meV_per_atom": 88}, "notes_on_the_results": {"notes": ["By their coarse meshes of k-points, the list's energies can be several meV off.", "Spins are opposed in all of the Cr1–Cr2 pairs at 2.67 Å and in none of the Cr2–Cr2 pairs at 3.11 Å.", "This is the lowest state found from 20 collinear starts. The list's distances and energies, per Cr, are from rougher runs with fewer k-points, on the structure relaxed from parallel spins. With the two compared states relaxed and with the full k-points, this state lies 106 meV per Cr below the state without moments. The list leaves out further states, from −62 up."]}}